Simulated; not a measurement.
{"property": "core-level binding energies and their shifts (XPS)", "surface": "bare Cu(111)", "species": "What this step leaves on the surface.", "step": "Dissociative adsorption, on bare Cu(111): SiMe₃(NMe₂) dissociates at its bond to NMe₂", "equation": "SiMe₃(NMe₂) → SiMe₃* + NMe₂*", "notation": "A star marks what is bound to the surface. Me is methyl and NMe₂ is dimethylamido.", "molecules": ["SiMe₃(NMe₂), (dimethylamino)trimethylsilane (DMATMS)"], "structure_from": "r²SCAN+rVV10 in our DFT code relaxed it, after a search with a learned potential. In that functional the step's energy is -0.45 eV, where a negative one is downhill. That doesn't show that the step occurs, and the product may have lower forms.", "series": ["Core levels after a step on several surfaces: SiMe₃(NMe₂) dissociates at its bond to NMe₂, changing the surface", "Core levels after a step on bare Cu(111): SiMe₃L dissociates at its bond to L, changing the ligand L"], "slab": "The slab was cut from the bulk crystal, with 4 atomic layers. The lowest 2 are held at the bulk's places. Here its cell has 64 Cu, Si, 5 C, 15 H and N in all, on 0.88 nm², which makes 1.14 of the added species per nm².", "definition": "A binding energy is the energy that takes one electron out of that atom's core shell, with the other electrons relaxed and the nuclei held, as in the main line of an X-ray photoelectron spectrum (XPS). It counts from the Fermi level. For a shift from a gas, the clean face's work function is added. A shift is this line less the other, so that a positive one is a higher binding energy. Its initial-state part is the change in the depth of the shell's Kohn–Sham level without a hole, and its final-state part is the rest, which is negative where the hole is better screened. Satellites, multiplets and vibrations are left out.", "method": "Plane-wave PAW DFT in VASP 6.6.1, in r²SCAN, RPBE and PBEsol, all on that one structure, with a cutoff of 450 eV, real-space projectors, Gaussian smearing of 0.15 eV, a shifted 4×4 mesh, and the Coulomb kernel cut off across the vacuum. The PAW files are Cu, Si_GW, C, H and N_GW. Each energy is the difference of two self-consistent total energies, with and without the hole (ΔSCF). The hole is spherical and has no spin, and the rest of the core is frozen. The runs have no spin. The electron goes to the Fermi level. Our own classical correction, for a charge and its mirror image with the calculated dipole, takes out the repulsion of the hole's periodic images. Charges are Bader's, from critic2, and count the hole's own. They're only a rough guide to a shift, since a hole makes its atom's basin swell, and the border between two atoms of one element moves easily. So a species' gain of Bader electrons overstates what the hole draws from the slab, most of all where its atom is bonded to the surface. A bond here is a distance within about 0.4 Å of the sum of two covalent radii. For H that is 0.3 Å, so a line's fragment may be named without an H that bridges to the surface.", "scale": "The calculation gives only differences, so each functional is made to match one measured line of each element, which no shift depends on: Si 2p3/2 at 107.1 eV in SiH4 gas (our estimate from the 107.3 eV that Ozaki et al., 2016 give for Si 2p, which we take for the doublet's centre); N 1s at 405.52 eV in NH3 gas (as given by Jana and Herbert, 2023); C 1s at 290.84 eV in CH4 gas (as given by Wang and Chong, 2025); Cu 2p3/2 at 932.7 eV from the Fermi level in copper (as given by the X-Ray Data Booklet).", "known_errors": "Our lab check was on faces of metals, clean and with atoms or small molecules. r²SCAN missed 19 measured shifts of the substrate's own top atoms by 0.07 eV on average, or 20% of their mean size (RPBE by 0.06 eV and PBEsol by 0.06 eV), and by 0.1 at most, and had the right sign in 15 of the 15 of 0.2 eV or more. It missed 34 binding energies by 0.20 eV on average, or 0.05% (RPBE by 0.26 eV and PBEsol by 0.27 eV), and by 0.7 at most. In a change of those from one species or surface to another it missed by 0.29 eV, or 23% of the changes' mean size. That met our own marks. It had no case like this one, with such a species on this sort of substrate, so these values' errors may be larger. On the molecules by which we chose the PAW files, r²SCAN's shifts differed on average from those of all-electron PySCF, whose whole core relaxes, by 0.18 eV for Si (7%; 6 molecules; 0.11 eV in the final-state part alone), 0.04 eV for N (1%; 8 molecules; 0.02 eV in the final-state part alone), 0.05 eV for C (1%; 10 molecules; 0.03 eV in the final-state part alone) and 0.09 eV for Cu (16%; 3 molecules; 0.10 eV in the final-state part alone). In tests on Al, Cu or Ru, a line moved by 0.02 eV on average and 0.07 at most with the holes twice as far apart, at the same coverage (6 holes, in PBEsol); by 0.01 eV on average and 0.02 at most with a finer k-mesh (6 holes, in PBEsol); by 0.04 eV on average and 0.14 at most with a cutoff of 600 eV and exact projectors (6 holes, in r²SCAN). At the top of a tall species the holes' distance moved one by 0.11 eV. No thicker slab of a metal was tested. No shift of a surface species from a free molecule was checked against measurements, and such a one also has the error of the face's vacuum level. The lines are for this coverage, and include the field of the species in the other cells. In three PBEsol tests outside metals, a quarter of the coverage moved a line by 0.14 to 0.37 eV, or 14 to 27% of the species' change to the vacuum level. A line also depends on its structure: bonds 0.02 Å shorter moved one molecule's Hf 4f by 0.22 eV.", "substrate": {"about": "Its own lines are of a hole in a supercell of 64 atoms of the bulk crystal, at the slab's calculated lattice. The scales' crystals have lattices of their own, so even a pure metal's line can differ a little from the one that sets its scale.", "binding_energy_eV": {"Cu 2p3/2": {"r²SCAN": 932.8, "RPBE": 932.81, "PBEsol": 932.81}}, "clean_face's_work_function_eV": {"r²SCAN": 4.85, "RPBE": 4.61, "PBEsol": 4.92}, "work_function_with_the_species_in_r²SCAN_eV": 3.96}, "lines": [{"line": "Si 2p3/2", "atom": "Si1", "which_is": "Si in C3H9Si, bonded to 3 C, and to 2 Cu of the surface", "atoms_like_it_with_itself": 1, "bond_lengths_ang": {"C": [1.89, 1.9, 1.9], "surface Cu": [2.48, 2.59]}, "height_over_the_clean_face's_outermost_heavy_atom_ang": 2.2, "binding_energy_eV": {"r²SCAN": 99.53, "RPBE": 99.59, "PBEsol": 99.62}, "shifts": [{"from": "free SiMe3(NMe2)'s Si bonded to N and 3 C", "eV": {"r²SCAN": -1.48, "RPBE": -1.59, "PBEsol": -1.31}, "initial-state_part_in_r²SCAN_eV": 1.29, "final-state_part_in_r²SCAN_eV": -2.77}], "in_r²SCAN": {"bader_charge_without_and_with_the_hole_e": [2.04, 1.15], "species'_gain_of_bader_electrons_with_the_hole": 0.89, "correction_for_the_hole's_images_already_included_eV": -0.03}}, {"line": "N 1s", "atom": "N2", "which_is": "N in C2H6N, bonded to 2 C, and to 2 Cu of the surface", "atoms_like_it_with_itself": 1, "bond_lengths_ang": {"C": [1.46, 1.47], "surface Cu": [2.01, 2.02]}, "height_over_the_clean_face's_outermost_heavy_atom_ang": 1.7, "binding_energy_eV": {"r²SCAN": 397.62, "RPBE": 397.7, "PBEsol": 397.86}, "shifts": [{"from": "free SiMe3(NMe2)'s N bonded to 2 C and Si", "eV": {"r²SCAN": -1.26, "RPBE": -1.38, "PBEsol": -1.11}, "initial-state_part_in_r²SCAN_eV": 1.94, "final-state_part_in_r²SCAN_eV": -3.2}], "in_r²SCAN": {"bader_charge_without_and_with_the_hole_e": [-1.11, -1.15], "species'_gain_of_bader_electrons_with_the_hole": 0.64, "correction_for_the_hole's_images_already_included_eV": -0.02}}, {"line": "C 1s", "atom": "C3", "which_is": "C in C2H6N, bonded to 3 H and N", "atoms_like_it_with_itself": 2, "bond_lengths_ang": {"H": [1.1, 1.1, 1.1], "N": [1.46]}, "height_over_the_clean_face's_outermost_heavy_atom_ang": 2.6, "binding_energy_eV": {"r²SCAN": 284.94, "RPBE": 284.94, "PBEsol": 284.89}, "shifts": [{"from": "free SiMe3(NMe2)'s C bonded to 3 H and N", "eV": {"r²SCAN": -1.38, "RPBE": -1.54, "PBEsol": -1.33}, "initial-state_part_in_r²SCAN_eV": 1.11, "final-state_part_in_r²SCAN_eV": -2.49}], "in_r²SCAN": {"bader_charge_without_and_with_the_hole_e": [0.33, -0.76], "species'_gain_of_bader_electrons_with_the_hole": 0.55, "correction_for_the_hole's_images_already_included_eV": -0.04}}, {"line": "C 1s", "atom": "C4", "which_is": "C in C3H9Si, bonded to 3 H and Si", "atoms_like_it_with_itself": 3, "bond_lengths_ang": {"H": [1.09, 1.09, 1.1], "Si": [1.89]}, "height_over_the_clean_face's_outermost_heavy_atom_ang": 3.0, "binding_energy_eV": {"r²SCAN": 283.67, "RPBE": 283.71, "PBEsol": 283.68}, "shifts": [{"from": "free SiMe3(NMe2)'s C bonded to 3 H and Si", "eV": {"r²SCAN": -1.15, "RPBE": -1.33, "PBEsol": -1.13}, "initial-state_part_in_r²SCAN_eV": 1.08, "final-state_part_in_r²SCAN_eV": -2.23}], "in_r²SCAN": {"bader_charge_without_and_with_the_hole_e": [-0.75, -1.4], "species'_gain_of_bader_electrons_with_the_hole": 0.58, "correction_for_the_hole's_images_already_included_eV": -0.07}}, {"line": "Cu 2p3/2", "atom": "Cu5", "which_is": "surface Cu bonded to 9 Cu, and to Si of the species", "atoms_like_it_with_itself": 2, "bond_lengths_ang": {"Cu": "2.45 to 2.56", "species Si": [2.59]}, "height_over_the_clean_face's_outermost_heavy_atom_ang": 0.1, "binding_energy_eV": {"r²SCAN": 932.7, "RPBE": 932.7, "PBEsol": 932.7}, "shifts": [{"from": "the substrate's own line", "eV": {"r²SCAN": -0.1, "RPBE": -0.11, "PBEsol": -0.11}, "initial-state_part_in_r²SCAN_eV": -0.14, "final-state_part_in_r²SCAN_eV": 0.04}], "in_r²SCAN": {"bader_charge_without_and_with_the_hole_e": [0.0, 0.5], "range_of_the_like_atoms'_initial-state_shifts_from_this_one_eV": [0.0, 0.22], "correction_for_the_hole's_images_already_included_eV": 0.0}}, {"line": "Cu 2p3/2", "atom": "Cu6", "which_is": "surface Cu bonded to 9 Cu, and to N of the species", "atoms_like_it_with_itself": 2, "bond_lengths_ang": {"Cu": "2.52 to 2.61", "species N": [2.02]}, "height_over_the_clean_face's_outermost_heavy_atom_ang": 0.2, "binding_energy_eV": {"r²SCAN": 932.46, "RPBE": 932.48, "PBEsol": 932.49}, "shifts": [{"from": "the substrate's own line", "eV": {"r²SCAN": -0.34, "RPBE": -0.33, "PBEsol": -0.32}, "initial-state_part_in_r²SCAN_eV": -0.21, "final-state_part_in_r²SCAN_eV": -0.13}], "in_r²SCAN": {"bader_charge_without_and_with_the_hole_e": [0.18, 0.67], "correction_for_the_hole's_images_already_included_eV": 0.0}}], "agreement_of_the_functionals": {"shifts_whose_sign_they_agree_on": 6, "shifts_whose_sign_they_disagree_on": 0, "their_mean_span": "0.16 eV, or 17% of the shifts' mean size"}, "clean_face's_top_atoms'_binding_energies_in_r²SCAN_eV": ["Cu bonded to 9 Cu, 0.0 Å deep: 932.48", "Cu bonded to 12 Cu, 2.0 Å deep: 932.77"], "structure": {"about": "In Å, with z along the outward normal. The atoms with lines are numbered, and the rest of the species and the slab's nearest atoms follow.", "cell_ang": [[10.07, 0.0, 0.0], [-5.035, 8.721, 0.0], [0.0, 0.0, 21.0]], "atoms": ["Si1 0.00 0.00 0.00", "N2 4.78 1.04 -0.51", "C3 4.69 -0.12 0.38", "C4 -1.71 0.18 0.79", "Cu5 0.99 0.99 -2.18", "Cu6 6.05 1.01 -2.09", "C 0.73 -1.56 0.79", "H 0.16 -2.46 0.54", "H 1.77 -1.73 0.48", "H 0.71 -1.43 1.88", "C 1.02 1.42 0.74", "H 1.07 1.25 1.82", "H 0.55 2.39 0.56", "H 2.04 1.47 0.35", "H -2.25 1.06 0.44", "H -1.58 0.27 1.88", "H -2.32 -0.70 0.59", "C 4.85 2.22 0.36", "H 4.90 3.15 -0.22", "H 5.75 2.18 0.99", "H 3.97 2.28 1.01", "H 4.67 -1.07 -0.18", "H 3.78 -0.08 0.98", "H 5.55 -0.16 1.06", "Cu 3.53 1.04 -2.09", "Cu 4.79 3.28 -2.31", "Cu 4.80 -1.24 -2.30", "Cu -0.23 -1.13 -2.20", "Cu -1.49 1.00 -2.19", "Cu 2.29 1.71 -4.21", "Cu 2.28 -1.18 -2.28", "Cu -0.25 3.19 -2.26", "Cu 7.32 3.20 -2.26", "Cu 7.31 -1.19 -2.27", "Cu -0.24 1.73 -4.28", "Cu 1.02 -0.44 -4.30", "Cu 2.26 3.22 -2.27", "Cu 7.30 1.71 -4.22", "Cu 6.05 -0.43 -4.26", "Cu 4.79 1.73 -4.25", "Cu 6.06 5.38 -2.27", "Cu 3.53 -3.37 -2.26", "Cu 3.53 5.40 -2.26", "Cu 6.06 -3.37 -2.26", "Cu 8.57 -0.44 -4.29", "Cu 3.54 -0.42 -4.26"]}, "run_times": ["the ground state of a slab in VASP, in PBEsol and then RPBE and then r²SCAN (86 atoms): 3,301 s on 16 vCPUs (AMD EPYC).", "a core hole of a slab in VASP, in PBEsol and then RPBE and then r²SCAN, 6 runs (86 atoms): 1,670 to 2,792 s each on 16 vCPUs (AMD EPYC, Intel Xeon)."]}